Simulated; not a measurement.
{"formula": "PdCrIrO6", "space_group": "P-31c", "property": "Mössbauer parameters", "of": {"nucleus": "193Ir"}, "method": {"name": "r²SCAN", "program": "dft", "known_error": "These runs use the DFT code's usual PAW data, as the ground state did."}, "notes": ["The hyperfine field rests on the calculated magnetic order, leaves out its orbital and dipolar parts, which can be as large, and isn't given as a value. It has hardly been tested at this nucleus, and may be several times off.", "Spin–orbit coupling is left out, which can move the gradients at and beside Ir. In our tests it moved some heavy elements' by next to nothing, and Bi's in Bi₂Se₃ by over half.", "The gradients are those of the magnetic state, whose order, uneven filling of the orbitals or slight distortion can give a site a gradient or an asymmetry that the structure's symmetry forbids.", "The gradient at Ir depends on how its open d shell is filled, which spin–orbit coupling, left out here, can change. In our tests on four salts of Fe with nearly degenerate d orbitals, the splittings were mostly 1.6 to 3 times too large.", "The remaining notes are on the crystal's structure and ground state.", "Without a U, r²SCAN can turn an insulating oxide or halide with moments into a metal.", "The magnetic orders were compared without spin–orbit coupling, which is strong on Ir, and can change which is lowest.", "r²SCAN can give a metal moments that are too large, or that the real one lacks, and can choose the wrong order."], "values": {"sites": {"Ir": {"isomer_shift_mm_per_s": -0.13, "quadrupole_splitting_mm_per_s": 1.48, "Vzz_1e21_V_per_m2": 9.6, "asymmetry": 0, "Vzz_axis": "along c", "contact_hyperfine_field_T": null}}}, "structure": {"cell": {"a": 4.942, "c": 8.699}, "sites": [["Pd", "2b", 0, 0, 0], ["Cr", "2c", "1/3", "2/3", 0.25], ["Ir", "2d", "2/3", "1/3", 0.25], ["O", "12i", -0.0064, 0.3481, 0.6273]], "relaxed_in": "r²SCAN", "starting_structure": "a calculated one from the Alexandria database"}, "ground_state": {"method": "r²SCAN", "program": "dft", "energy_above_hull_meV_per_atom": 80, "magnetic_order": "ferrimagnetic"}, "notes_on_the_results": {"notes": ["The parameters are for atoms at rest. Velocities are for the γ ray of 73 keV. The splitting has the sign of eQVzz, for the ground level's tabulated quadrupole moment Q of +751 mb (Stone, IAEA, INDC(NDS)-0833, 2021).", "At Ir the calculation gives a contact hyperfine field of +52.5 T, counted as positive along the crystal's net spin moment.", "By Löwdin's projections in the DFT code, Ir's d orbitals hold 6.83 electrons, and dxy + dx²−y² − (dxz + dyz)/2 − dz² is +0.08, with z along the axis of Vzz. These counts move charge from anions to cations, so they compare only between sites with like neighbours, and to about 0.03 electron. A positive imbalance makes Vzz more positive, but uneven p orbitals, which aren't counted, often outweigh it.", "The isomer shift is against Ir metal, from the density at the nucleus by a straight line that is fitted to the measured shifts of 7 sites. So few sites make the known error itself unsure, and five of them are complex ions, which we calculated in salts of our own choice."]}, "run_times": {"this_property": ["r²SCAN single point with electric field gradients (18 atoms, 1,296 k-points, spin-polarised): 45 s on 16 vCPUs (Intel Xeon).", "r²SCAN single point with electric field gradients on a coarser k-mesh as a check (18 atoms, 600 k-points, spin-polarised): 2.8 min on 4 vCPUs (Intel Xeon).", "r²SCAN single point (18 atoms, 600 k-points, spin-polarised): 32 s on 16 vCPUs (AMD EPYC).", "Together these used 32 vCPU-minutes."]}}